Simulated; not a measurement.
{"formula": "Mn2FeAuN", "space_group": "P4/mmm", "property": "relaxed structure and formation energy", "method": {"name": "r²SCAN", "program": "our DFT code", "known_error": "On magnetic metals in our tests, it missed measured formation enthalpies by 0.08 eV per atom and volumes by 2% on average. Its competing phases and elements may have used any of our builds. Put on one zero, their energies agreed within 0.13 meV per atom in nine of ten, but about one magnetic run in fifty ended in another state."}, "notes": ["A learned potential took the relaxation's first steps, and DFT finished it. No distortion of lower symmetry was looked for, except any that an order of spins or orbitals brings, so the crystal may be unstable against one.", "The values with spin–orbit coupling rest on a further run, with no atom moved and the spins started along c. All the others leave it out. In our tests on six compounds, our DFT code and VASP differed by 0.01 eV per atom on average in the coupling's effect on the formation energy.", "The hull is built from a list of measured and predicted phases of these elements, in the same method. Most of those were relaxed by a learned potential and then loosely by DFT, which in a few left the potential's cell as it was.", "In our tests the cohesive energies of 22 transition metals missed by 0.4 eV per atom on average, and a compound carries its elements' errors in proportion.", "The states at the Fermi level are averaged over about 0.1 eV.", "Our list of phases has no other structure of this formula, so none was compared.", "r²SCAN can give a metal moments that are too large, or that the real one lacks, and can choose the wrong order.", "r²SCAN's large moments on Mn made several metals' volumes over 5% too large in our tests.", "r²SCAN puts the magnetic metals Cr, Fe and Co too low in energy beside many of their compounds, so this crystal's energy above the hull may be too high."], "values": {"formation_energy_eV_per_atom": -0.357, "energy_above_hull_meV_per_atom": 27, "cohesive_energy_eV_per_atom": 4.22, "band_gap_eV": 0.0, "states_at_fermi_level_per_eV_per_atom": 0.32, "unenhanced_sommerfeld_coefficient_mJ_per_K2_per_mol_of_atoms": 0.75, "density_g_per_cm3": 10.01, "volume_Å3_per_atom": 12.49, "magnetic_order": "ferromagnetic", "kind_of_order_is_decided_in_this_method": true, "net_moment_μB_per_formula_unit": 9.82, "formation_energy_with_spin_orbit_eV_per_atom": -0.37, "band_gap_with_spin_orbit_eV": 0.0, "states_at_fermi_level_with_spin_orbit_per_eV_per_atom": 0.32, "dimensions_of_bonding": 3, "is_polar": false, "nearest_neighbours_Å": {"Fe–N": 1.9, "Mn–N": 2.03, "Mn–Au": 2.78}, "neighbours": {"Mn": "2 N at 2.03 Å (180° apart), 4 Fe at 2.78 Å, 4 Au at 2.78 Å and 4 Mn at 2.87 Å", "Fe": "2 N at 1.90 Å (180° apart), 8 Mn at 2.78 Å and 4 Au at 2.87 Å", "Au": "8 Mn at 2.78 Å and 4 Fe at 2.87 Å [cuboctahedron]", "N": "2 Fe at 1.90 Å and 4 Mn at 2.03 Å [NFe₂Mn₄ octahedron]"}, "shortest_distances_of_other_pairs_Å": {"Fe–Fe": 3.79, "Au–Au": 3.79}, "lowest_mixture_of_other_formulas": [{"formula": "Mn3AuN", "space_group": "Pm-3m", "share_of_atoms": 0.333, "formation_energy_eV_per_atom": -0.504, "structure_is_from": "the Materials Project"}, {"formula": "MnN", "space_group": "Fm-3m", "share_of_atoms": 0.267, "formation_energy_eV_per_atom": -0.587, "structure_is_from": "the Materials Project"}, {"formula": "MnAu2", "space_group": "I4/mmm", "share_of_atoms": 0.2, "formation_energy_eV_per_atom": -0.299, "structure_is_from": "the Materials Project"}, {"formula": "Fe", "share_of_atoms": 0.2}], "energy_above_that_mixture_meV_per_atom": 27}, "structure": {"cell": {"a": 4.058, "c": 3.793}, "sites": [["Mn", "2e", 0, 0.5, 0.5], ["Fe", "1a", 0, 0, 0], ["Au", "1c", 0.5, 0.5, 0], ["N", "1b", 0, 0, 0.5]], "relaxed_in": "r²SCAN", "before_relaxation": {"source": "a calculated one from the Alexandria database", "space_group": "P4/mmm", "cell": {"a": 4.036, "c": 3.824}, "sites": [["Mn", "2e", 0, 0.5, 0.5], ["Fe", "1a", 0, 0, 0], ["Au", "1c", 0.5, 0.5, 0], ["N", "1b", 0, 0, 0.5]]}}, "notes_on_the_results": {"notes": ["The formation energy is relative to antiferromagnetic δ-Mn (lower in r²SCAN than its usual form), ferromagnetic bcc Fe, fcc Au and N₂ molecules."]}, "run_times": {"relaxation_and_ground_state": ["The learned potential PET-OMat, first guess at the structure, which DFT may not use (5 atoms): 8 s on 4 vCPUs (Intel Xeon).", "Our DFT code, r²SCAN single point, 15 runs (spin-polarised): from 8 s (5 atoms, 150 k-points) to 34 s (10 atoms, 384 k-points, light settings) on 4 vCPUs (AMD EPYC), summing to 4.6 min.", "Our DFT code, r²SCAN single point, 4 runs (spin-polarised): from 12 s (10 atoms, 7×7×7 k-mesh, light settings) to 38 s (20 atoms, 432 k-points) on 16 vCPUs (AMD EPYC), summing to 98 s.", "Our DFT code, r²SCAN relaxation (5 atoms, 600 k-points, spin-polarised, 5 steps): 16 s on 4 vCPUs (AMD EPYC).", "Our DFT code, r²SCAN relaxation, 4 runs (spin-polarised): from 11 s (5 atoms, 588 k-points, 8 steps) to 55 s (20 atoms, 192 k-points, 6 steps) on 16 vCPUs (AMD EPYC), summing to 99 s.", "Our DFT code, r²SCAN single point (10 atoms, 384 k-points, spin-polarised, light settings): 38 s on 4 vCPUs (AMD EPYC).", "Our DFT code, r²SCAN single point with band energies (5 atoms, 1,728 k-points, bands at 307 k-points, spin-polarised): 12 s on 16 vCPUs (AMD EPYC).", "Our DFT code, r²SCAN single point with density of states (5 atoms, 288 k-points, 2,304-point k-mesh for the density of states, spin-polarised): 18 s on 4 vCPUs (AMD EPYC).", "Our DFT code, r²SCAN+SOC single point with density of states (5 atoms, 288 k-points, 2,304-point k-mesh for the density of states): 17 s on 16 vCPUs (AMD EPYC).", "Together these used 84 vCPU-minutes."]}}